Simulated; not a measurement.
{"formula": "Na2Zn(SeO4)2·2H2O", "space_group": "P-1", "property": "electronic permittivity and Born charges", "method": {"name": "HSE06 perturbation theory, with the ions held, on the structure from r²SCAN", "program": "dft", "known_error": "In our tests of HSE06 on 19 crystals without moments, the electronic permittivity was typically 2% from the measured one, and at worst 35% too low, but no tested crystal was molecular or hydrogen-bonded."}, "notes": ["The indices and the reflectance, at normal incidence, hold well below the gap and above the vibrations, and the polarisability is by Clausius and Mossotti's relation. A single permittivity is a mean over directions, and the single index and the reflectance follow from the mean electronic permittivity. The principal indices are listed lowest first, and the birefringence is their spread.", "Tensors have x along a and y in the plane of a and b, and a Born tensor is that of the atom at its site's listed position, with a row for each direction of the field. An element's sites are numbered in the structure's order.", "The structure's stability wasn't tested in HSE06.", "The remaining notes are on the crystal's structure and ground state.", "The gap in r²SCAN is typically 20 to 30% too narrow, by our tests."], "values": {"electronic_permittivity": 2.61, "refractive_index": 1.62, "principal_refractive_indices": [1.591, 1.616, 1.642], "birefringence": 0.051, "reflectance_below_the_gap": 0.056, "electronic_polarisability_Å3_per_formula_unit": 17.0, "electronic_permittivity_tensor": [[2.61, 0.03, 0], [0.03, 2.62, 0.08], [0, 0.08, 2.61]], "born_charges_e": [{"site": "Na", "mean": 1.17, "tensor": [[1.15, 0.02, 0], [0, 1.24, -0.1], [-0.09, -0.12, 1.14]]}, {"site": "Zn", "mean": 2.44, "tensor": [[2.96, -0.1, -0.26], [0.08, 2.05, 0.01], [0.17, 0.39, 2.31]]}, {"site": "H1", "mean": 0.71, "tensor": [[0.53, 0.27, 0.01], [0.5, 1.27, -0.21], [0.03, -0.12, 0.34]]}, {"site": "H2", "mean": 0.7, "tensor": [[0.4, -0.03, 0.03], [0, 0.64, 0.5], [0.07, 0.5, 1.06]]}, {"site": "Se", "mean": 3.22, "tensor": [[3.31, 0.12, 0.22], [-0.18, 3.14, 0.45], [-0.09, 0.21, 3.22]]}, {"site": "O1", "mean": -1.28, "tensor": [[-0.98, -0.1, -0.04], [-0.28, -1.49, -0.01], [-0.09, -0.11, -1.35]]}, {"site": "O2", "mean": -1.47, "tensor": [[-1.99, -0.01, 0.46], [0.1, -1.17, -0.13], [0.41, -0.11, -1.24]]}, {"site": "O3", "mean": -1.55, "tensor": [[-1.08, 0.01, 0.07], [0.06, -2.05, -0.54], [0.17, -0.57, -1.52]]}, {"site": "O4", "mean": -1.26, "tensor": [[-1.0, -0.03, -0.04], [0.02, -1.48, 0.27], [0.03, 0.32, -1.31]]}, {"site": "O5", "mean": -1.47, "tensor": [[-1.8, -0.19, -0.58], [-0.24, -1.13, -0.26], [-0.52, -0.19, -1.49]]}]}, "structure": {"cell": {"a": 5.543, "b": 5.935, "c": 7.137, "alpha": 108.23, "beta": 98.67, "gamma": 107.84}, "sites": [["Na", "2i", 0.3435, 0.7195, 0.25], ["Zn", "1a", 0, 0, 0], ["H", "2i", 0.0805, 0.1536, 0.7026], ["H", "2i", 0.1407, 0.124, 0.3893], ["Se", "2i", 0.3291, 0.6639, 0.7597], ["O", "2i", 0.0713, 0.9599, 0.271], ["O", "2i", 0.0819, 0.6595, 0.8664], ["O", "2i", 0.2847, 0.3635, 0.6277], ["O", "2i", 0.3486, 0.8297, 0.6155], ["O", "2i", 0.3994, 0.229, 0.0509]], "relaxed_in": "r²SCAN", "starting_structure": "a measured one from the Crystallography Open Database"}, "ground_state": {"method": "r²SCAN", "program": "dft", "energy_above_hull_meV_per_atom": 0, "magnetic_order": "none"}, "run_times": {"this_property": ["HSE06 single point (19 atoms, 12 k-points): 9 s on 16 vCPUs (AMD EPYC).", "HSE06 DFPT permittivity and Born charges with their ground state (19 atoms, 12 k-points, further k-points of its own for the field's response): 50 s on 16 vCPUs (AMD EPYC).", "Together these used 16 vCPU-minutes."]}}